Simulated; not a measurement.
{"formula": "CaCu2In5", "space_group": "Immm", "property": "plasma frequency and Fermi velocity", "method": {"name": "r²SCAN", "program": "The DFT code and BoltzTraP2 26.3.1", "known_error": "In our tests on 28 metals, its plasma frequencies missed the measured ones by 13% in the median and were mostly too high, most of all in the magnets Fe and FeSn, at 1.7 and 2.6 times the measured."}, "notes": ["BoltzTraP2 interpolated the bands from 959 irreducible k-points. The sums over the Fermi surface are at 300 K, without spin–orbit coupling. The plasma frequency is Drude's, unscreened. All electrons are taken to have one mean free path λ, which isn't calculated. Correlations that make electrons heavier are left out."], "structure": {"cell": {"a": 4.311, "b": 7.806, "c": 10.595}, "sites": [["Ca", "2a", 0, 0, 0], ["Cu", "4j", 0.5, 0, 0.2518], ["In", "2d", 0.5, 0, 0.5], ["In", "8l", 0, 0.1975, 0.3485]], "relaxed_in": "r²SCAN", "starting_structure": "a calculated one from the Alexandria database"}, "values": {"plasma_frequency_eV": 5.06, "rms_fermi_velocity_1e5_m_per_s": 9.21, "resistivity_times_mean_free_path_1e-16_ohm_m2": 18.5, "lowest_plasma_frequency_eV": 4.38, "highest_plasma_frequency_eV": 5.97, "resistivity_times_mean_free_path_along_best_axis_1e-16_ohm_m2": 13.7, "resistivity_times_mean_free_path_along_worst_axis_1e-16_ohm_m2": 23.3}, "ground_state": {"method": "r²SCAN", "program": "dft", "energy_above_hull_meV_per_atom": 63, "magnetic_order": "none"}, "notes_on_the_results": {"notes": ["The plasma frequency is 5.97 eV along a, 4.71 along c and 4.38 along b, with a root mean square of 5.06. On their own k-mesh, these sums have 0.26 states per eV and atom at the Fermi level.", "The resistivity times λ is 13.7 × 10⁻¹⁶ Ω m² along a, 21.9 along c and 23.3 along b, with a harmonic mean of 18.5.", "The remaining notes are on the crystal's structure and ground state.", "The crystal's relaxation began in space group C2/m with 8 atoms in the primitive cell, and ended within 0.03 Å of the higher symmetry of space group Immm."]}, "run_times": {"this_property": ["r²SCAN single point with band energies, 5 runs (8 atoms, 288 k-points): from 7 s (bands at 320 k-points) to 31 s (bands at 959 k-points) on 16 vCPUs, summing to 89 s.", "BoltzTraP2, band interpolation and Boltzmann transport, 3 runs (8 atoms): from 8 s (4 bands, 128 irreducible k-points) to 10 s (4 bands, 959 irreducible k-points) on 4 vCPUs (Intel Xeon), summing to 27 s.", "Together these used 26 vCPU-minutes."]}}